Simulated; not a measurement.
{"formula": "Ba2SrNpO6", "space_group": "P2_1/c", "property": "relaxed structure and formation energy", "method": {"name": "r²SCAN+U (U = 1 eV on Np)", "program": "dft", "known_error": "On 18 oxides and halides of Np and Pu in our tests, each left out of the fit of its elements' energies, it missed measured formation enthalpies by 0.04 eV per atom on average, but, partly against estimated enthalpies, it put some halides 0.05 to 0.27 too low."}, "notes": ["A learned potential took the relaxation's first steps, and DFT finished it. No distortion of lower symmetry was looked for, except any that an order of spins or orbitals brings, so the crystal may be unstable against one.", "The values with spin–orbit coupling rest on a further run, with no atom moved and the spins started along c. All the others leave it out.", "The hull is built from a list of measured and predicted phases of these elements, in the same method. Most of those were relaxed by a learned potential and then loosely by DFT, which in a few left the potential's cell as it was.", "The energies of the metals with a U, and of O₂, F₂ and Cl₂, each have a shift that is fitted to measured formation enthalpies.", "A label such as O1 counts that element's sites, in the structure's order.", "The formation energy is relative to bcc Ba, fcc Sr (ferromagnetic in r²SCAN, unlike the real metal; the moments lower that metal by about 8 meV per Sr atom), Np's fitted energy and O₂'s fitted energy.", "Our list of phases has no other structure of this formula, so none was compared.", "The moments on neptunium are the spins alone, without the orbital moment, which opposes the spin and is usually as large or larger. The real moments on neptunium, and their order, may be quite different, or they may vanish.", "Neptunium has no stable isotope, so this crystal is radioactive.", "Its gap is called direct or indirect in the zone of the magnetic cell, which is twice as large as the crystal's primitive cell and folds its bands.", "The formation energy isn't corrected for spin–orbit coupling.", "In our tests on NpO₂ and PuO₂, the gap in r²SCAN+U was 0.9 to 1.4 eV too narrow (against the measured gaps in McCleskey et al., J. Appl. Phys. 113, 013515, 2013).", "With spin–orbit coupling a gap in r²SCAN+U is usually too narrow, so it needn't be nearer the real one than the gap without.", "r²SCAN+U can choose the wrong magnetic order, or give one to a crystal that really has none."], "caution": "Some of these results are doubtful; see the notes after them.", "structure": {"cell": {"a": 6.236, "b": 6.271, "c": 10.767, "beta": 125.05}, "sites": [["Ba", "4e", 0.2575, 0.0322, 0.7495], ["Sr", "2a", 0, 0, 0], ["Np", "2d", 0.5, 0, 0.5], ["O", "4e", 0.1883, 0.0277, 0.2737], ["O", "4e", 0.2794, 0.6927, 0.0419], ["O", "4e", 0.3606, 0.2356, 0.0503]], "relaxed_in": "r²SCAN+U (U = 1 eV on Np)", "before_relaxation": {"source": "a calculated one from the Alexandria database", "space_group": "P2_1/c", "cell": {"a": 6.283, "b": 6.342, "c": 10.861, "beta": 125}, "sites": [["Ba", "4e", 0.2581, 0.0341, 0.7493], ["Sr", "2a", 0, 0, 0], ["Np", "2d", 0.5, 0, 0.5], ["O", "4e", 0.1889, 0.0294, 0.2743], ["O", "4e", 0.2792, 0.692, 0.0415], ["O", "4e", 0.3618, 0.2365, 0.0509]]}}, "values": {"formation_energy_eV_per_atom": -3.247, "energy_above_hull_meV_per_atom": 0, "band_gap_eV": 3.13, "gap_is_direct": true, "least_direct_gap_eV": 3.13, "density_g_per_cm3": 6.7, "volume_Å3_per_atom": 17.23, "magnetic_order": "antiferromagnetic", "kind_of_order_is_decided_in_this_method": false, "net_moment_μB_per_formula_unit": 0.0, "band_gap_with_spin_orbit_eV": 2.79, "dimensions_of_bonding": 3, "is_polar": false, "nearest_neighbours_Å": {"Np–O": 2.07, "Sr–O": 2.46, "Ba–O": 2.67}, "neighbours": {"Ba": "8 O at 2.67 to 3.18 Å [2 more O at 3.57 to 3.62 Å]", "Sr": "6 O (2 at 2.46, 2 at 2.47 and 2 at 2.48 Å) [SrO₆ octahedron, angles 87 to 93°]", "Np": "6 O (2 at 2.07 and 4 at 2.08 Å) [NpO₆ octahedron]", "O1": "1 Np at 2.08 Å, 1 Sr at 2.47 Å and 2 Ba at 2.67 and 2.83 Å", "O2": "1 Np at 2.07 Å, 1 Sr at 2.46 Å and 3 Ba (1 at 2.71, 1 at 2.98 and 1 at 3.16 Å)", "O3": "1 Np at 2.08 Å, 1 Sr at 2.48 Å and 3 Ba (1 at 2.69, 1 at 2.95 and 1 at 3.18 Å)"}, "shortest_distances_of_other_pairs_Å": {"Ba–Sr": 3.67, "Ba–Np": 3.67}, "lowest_mixture_of_other_formulas": [{"formula": "Ba3NpO6", "space_group": "P2_1/c", "share_of_atoms": 0.667, "formation_energy_eV_per_atom": -3.19, "structure_is_from": "our own calculations"}, {"formula": "Sr3NpO6", "space_group": "R-3", "share_of_atoms": 0.333, "formation_energy_eV_per_atom": -3.249, "structure_is_from": "Alexandria"}], "energy_above_that_mixture_meV_per_atom": -37}, "measured": ["Measured on Ba2SrNpO6 (phase not stated): formation enthalpy -3122.5 kJ/mol (298.15 K)."], "notes_on_the_results": {"notes": ["The lowest orders that were compared lie within 1 meV per magnetic atom of each other, so in this method the crystal would order only below about 10 K, if at all, unless other pairs of spins couple more strongly.", "Through its 8 O, Ba shares faces with 1 Sr and 1 Np, edges with 4 Ba, 2 Sr and 2 Np, and corners with 6 Ba, 1 Sr and 1 Np. Through its 6 O, Sr shares faces with 2 Ba, edges with 4 Ba, and corners with 2 Ba and 6 Np. Through its 6 O, Np shares faces with 2 Ba, edges with 4 Ba, and corners with 2 Ba and 6 Sr.", "The relaxed crystal is itself among the listed phases, one built by analogy with a form of Ba₂SrUO₆.", "The magnetic order is undecided, since the lowest states are too close to rank with confidence.", "Occupations of the f shells' natural orbitals, out of 1 for each spin, with U = 1 eV on Np: Np, majority 1.00, 0.37 × 3, 0.13 × 3 and minority 0.27, 0.26 × 2, 0.13, 0.12 × 2, 0.00. These 5f orbitals are found without spin–orbit coupling, which would mix them, so the real states are combinations of them.", "The electrons with a U may settle in several states, and this is the lowest that a search found in this cell.", "Its band edges weren't searched for again with spin–orbit coupling, so its gap with that may be too wide."]}, "run_times": {"relaxation_and_ground_state": ["The learned potential PET-OMat, first guess at the structure, which DFT may not use (20 atoms): 10 s on 4 vCPUs (AMD EPYC).", "r²SCAN+U single point, 8 runs (20 atoms): from 33 s (36 k-points, light settings) to 95 s (36 k-points, spin-polarised) on 4 vCPUs (Intel Xeon), summing to 8.5 min.", "r²SCAN+U single point, 13 runs (spin-polarised): from 17 s (40 atoms, 12 k-points, light settings) to 78 s (40 atoms, 54 k-points) on 16 vCPUs, summing to 11 min.", "r²SCAN+U search for the lowest filling of the orbitals (20 atoms, 8 k-points, spin-polarised, light settings): 4.0 min on 4 vCPUs (Intel Xeon).", "r²SCAN+U search for the lowest filling of the orbitals (40 atoms, 9 k-points, spin-polarised, light settings): 28 s on 16 vCPUs (Intel Xeon).", "r²SCAN+U relaxation (20 atoms, 36 k-points, spin-polarised, 6 steps): 2.0 min on 16 vCPUs (Intel Xeon).", "r²SCAN+U single point with band energies, 3 runs (40 atoms, spin-polarised): from 1.7 min (12 k-points, bands at 13 k-points) to 3.7 min (54 k-points, bands at 47 k-points) on 16 vCPUs (Intel Xeon), summing to 7.6 min.", "r²SCAN+U+SOC single point with band energies (40 atoms, 12 k-points, bands at 13 k-points): 15 min on 16 vCPUs (Intel Xeon).", "Together these used 10 vCPU-hours."]}}